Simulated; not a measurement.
{"formula": "Ca4ScSn3", "space_group": "I4/mcm", "property": "optical response and colour of a metal", "method": {"name": "r²SCAN", "program": "dft", "known_error": "In our tests on 21 metals, its reflectance near 633 nm missed the measured one by 4 percentage points in the median, but by 19 to 28 in copper, TiN and AuAl₂, and in an earlier test by 38 in VN."}, "notes": ["The spectrum is that of independent particles, without local fields or spin–orbit coupling. The free electrons' damping isn't calculated, but taken as 0.1 eV. The transitions between bands are smeared by 0.1 eV, and their lifetimes, which would smooth peaks and dips, are left out.", "A reflectance is a flat surface's at normal incidence, and the colour is that of its mirror reflection in daylight. They and ε are means over polarisations. The film is free-standing and has that mean ε, and the sunlight is AM1.5G. The sphere is far smaller than the wavelength, and a value for a range is a mean over photon energy.", "The lowest plasmon is taken as the first energy at which ε₁ rises through zero with an ε₂ under 2, or under 5 if that zero is sharp. The strongest peak of energy loss can lie far higher. Over 8 eV ε₁ often grazes zero, so the plasmon can be many eV wide, and another zero could have counted. Its energy hasn't been tested against measurement."], "caution": "Some of these results are doubtful; see the notes after them.", "structure": {"cell": {"a": 12.215, "c": 6.265}, "sites": [["Ca", "16k", 0.0854, 0.2139, 0], ["Sc", "4b", 0, 0.5, 0.25], ["Sn", "4a", 0, 0, 0.25], ["Sn", "8h", 0.1461, 0.6461, 0]], "relaxed_in": "r²SCAN", "starting_structure": "a guess, made by putting other elements into another crystal's structure, and relaxing or resizing it with learned potentials"}, "values": {"unscreened_plasma_energy_of_free_electrons_eV": 2.21, "least_unscreened_plasma_energy_over_polarisations_eV": 0.48, "polarisation_of_plasmon_and_onset": "along c", "lowest_plasmon_eV": 12.16, "interband_onset_eV": 0.44, "reflectance_percent": {"450 nm": 46, "550 nm": 49, "633 nm": 47, "650 nm": 47}, "permittivity_at_633_nm": {"ε1": 11, "ε2": 18}, "interband_ε2": {"0.5 eV": 1.2, "0.75 eV": 3.2, "1 eV": 6.6, "1.25 eV": 13, "1.5 eV": 16, "2 eV": 18, "3 eV": 12, "5 eV": 7.1}, "colour_CIELAB": {"L*": 75, "a*": -3, "b*": 2, "C*": 4}, "sunlight_absorbed_by_an_opaque_piece_percent": 54, "daylight_through_a_10_nm_film_percent": 24, "width_of_hyperbolic_range_eV": 0.42, "absorption_of_a_small_sphere_in_water_um2_per_um3": {"400 to 700 nm": 15, "700 to 1350 nm": 4.1}, "mean_interband_ε2_from_800_to_2500_nm": 8.2}, "ground_state": {"method": "r²SCAN", "program": "dft", "energy_above_hull_meV_per_atom": 0, "magnetic_order": "none"}, "notes_on_the_results": {"notes": ["The free electrons' plasma energy is 2.21 eV (0.5 across c and 3.8 along c). The plasmon is given for light polarised along c, where the crystal conducts best. That polarisation's ε₁ first rises through zero at 0.91 eV, but with an ε₂ of 7.5 that is too damped to count as a plasmon. The lowest zero that is sharp, or has little loss, is the plasmon at 12.16 eV.", "Up to 8 eV, the mean ε₂ of the transitions between bands has local peaks of 19 at 2.2 eV and 8.9 at 4.3 eV. For light polarised along c, the ε₂ of the transitions between bands first reaches 1 at 0.44 eV. A clear window, in which it stays under 1 just above the plasmon, is looked for only where the plasmon lies under 5 eV.", "At 633 nm, depending on the polarisation, it reflects 48% across c and 45% along c, a contrast of 3 points.", "Between 0.5 and 5 eV, a small sphere of it in water absorbs with its most prominent peak at 3.52 eV, where its cross-section for each volume is 46 μm² per μm³ and ε is −0.70 + 6.7i for the polarisation that absorbs most. By 5 eV that cross-section has risen further, to 77. The sphere's plasmon needs ε₁ near −3.5 and a small ε₂.", "From 0.3 eV, the lowest energy that is looked at, to 0.72 eV the crystal is hyperbolic: ε₁ is negative for one polarisation and positive for another, and in both larger in size than ε₂. The loss matters least at 0.41 eV, where ε is 16 + 1.1i across c and −61 + 20i along c. Its upper end is set by the negative ε₁, and just beyond it ε is −8.8 + 9.0i along c.", "Its free electrons move almost only along one direction. Such a metal often opens a gap by a Peierls distortion, which needs a larger cell or less symmetry than the relaxation allows."]}, "run_times": {"this_property": ["r²SCAN single point with independent-particle optics (16 atoms, 160 k-points, 80-point k-mesh for the optics, 271 bands, k·p interpolation between the k-points): 4.4 min on 4 vCPUs (AMD EPYC)."]}}